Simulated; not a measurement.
{"property": "capture of carriers at a defect's level", "host": "zircon, ZrSiO₄", "formula": "ZrSiO4", "space_group": "I4_1/amd", "defect": "a vacancy of Si", "symbol": "v_Si", "level": "(-2/-3)", "method": "Every value is calculated by DFT, and not measured, in our plane-wave PAW DFT code. Each is under its method's name: the screened hybrid HSE06; DD-r²SCAN, which is r²SCAN with a share of 1/ε∞ = 0.257 of unscreened exact exchange; the middle-range hybrid HISS; or plain r²SCAN, whose gap is too narrow. The cell has 180 sites, on r²SCAN's lattice, with one mean-value k-point and smooth cutoffs centred on 510 eV (HSE06 and HISS) and 540 eV (DD-r²SCAN and r²SCAN). Each charge's start came from a search of many sites, shapes and spins in r²SCAN and HSE06, on an earlier build. HSE06 relaxed those starts. To find two states that a downhill path joins, one charge's structure is then given the other charge and relaxed. Each method relaxed both states at those spins, and followed each along the line through the minima, with closed shells kept unpolarised. Lower electronic states were searched for at both minima's structures, and not at the other points. The points take a looser SCF tolerance than the default, which moved a test's energy by under 0.2 meV. Where the carrier leaves its orbital on the defect, the difference of the two curves is extended as a straight line. Levels have Kumagai and Oba's correction (Phys. Rev. B 89, 195205), and count from that method's own band edges. The ions beyond the cell are added, as a second vibration that a point charge displaces, to the relaxation energies, Huang–Rhys factors, light, barriers and cross-sections. Cross-sections follow Alkauskas, Yan and Van de Walle (Phys. Rev. B 90, 075202), on each method's anharmonic curves. All take HSE06's electron–phonon coupling with the bands within 26 meV of the edge, uncorrected for the cell's charge, and a point charge's Sommerfeld factor at HSE06's harmonic mean mass. That analysis is by our own code. There is no spin–orbit coupling, dispersion term, vibrational entropy or narrowing of the gap by vibrations.", "lab_check": {"result": "This kind missed most of the marks that were set before it was compared with measurements. Only its levels passed. The figures are HSE06's, mostly for Si, Ge and GaN, and no gate oxide or silicon nitride was checked.", "levels": "Passed in HSE06 and DD-r²SCAN, and missed in the other two. 55 of 57 were found, and missed by 0.13 eV on average (10% of the gap), and by up to 0.67. DD-r²SCAN's missed by 0.13, HISS's by 0.18 and r²SCAN's by 0.28. Differences within a host missed by 0.14 eV, which is 90% of their mean size, though those over 0.2 eV had the right sign in 93% of pairs. The only three in oxides (Ga₂O₃ and ZnO) were all about 0.4 eV too shallow (34 to 71% of their depth). HSE06's gaps of GaN and AlN are 8% too narrow, and the other hybrids' 5 to 16% too wide. Oxides' gaps may be further off.", "relaxation_energies": "Missed. 20 were too large by 0.17 eV on average (53% of the measured mean), as an offset and not a factor, and the other hybrids' were larger still. In GaN about 0.07 eV of that comes from how the measured ones are defined. Changes within a host were good to 28%, and those over 0.1 eV had the right sign in 96% of pairs. Ten phonon energies were 37% too low, largely as they leave out the ions beyond the cell.", "light": "Missed. All 16 energies were too low, by 0.45 eV on average (17%; DD-r²SCAN's missed by 12% and HISS's by 11%) and by up to 1.3 in ZnO, though changes over 0.2 eV within a host all had the right sign. Ten widths in GaN were within 11% on average, but their order was unreliable.", "cross_sections": "Missed badly. 30 of 44 got a value. The 16 that release under three times their relaxation energy were off by a median factor of 10, and by up to 10⁵. The other 14 were off by a median factor of about 6,000, and by up to 10¹⁰ or more, nearly all too low, as were all 7 at attractive centres.", "barriers": "Missed. The cross-sections' own had a value for only 11, which missed by 0.02 eV on average, or as much as their size. Of the 16 classical barriers on the curves, 8 were under 0.1 eV, and the rest were 0.12 to 2.3 eV. So a high barrier or a small cross-section here doesn't show that the real capture is slow."}, "known_error": "A random sample, of 69 levels of 25 defects, was repeated in HSE06 in a cell about twice as large, at one k-point. In gaps over 2 eV the levels moved by 0.3% of the gap on average, the relaxation energies by 1.5% of their mean and the barriers by 5% of theirs. In narrower gaps those were 1.3%, 7% and 27%, the last mostly in a few cases. Cross-sections typically moved under twofold, but at worst by over 10⁵ (in Ge). By the later, fuller set of those repeats, about one in nine distances between the minima, and one in seven Huang–Rhys factors, moved by 10% or more. Searching 26 crossings in all coordinates changed their barriers by about 20% of their mean, and lowered 5 by over 0.1 eV. In a small cell, VASP's HSE06 repeated 172 sums of the two relaxation energies to 0.3% of their mean in the wider gaps, and to 0.5% in the narrower. In one more it ended in another electronic state, and was 55% higher. A barrier that rests on an extended curve is rough. Searching 61 defects again, with three times the random moves, found a lower state at 7 of their 183 stable charges (4%).", "definitions": "Q is the mass-weighted distance along the straight line from the higher charge's minimum (x = 0) to the lower's (x = 1). A charge's relaxation energy is its energy at the other's structure above its own minimum. Its phonon energy is from the cell's curvature along Q about that minimum, and its Huang–Rhys factor counts the phonons in its relaxation. A barrier on the curves is the least classical energy at which the two states meet, with the carrier at its band's edge. Tunnelling or a crossing off the line can make a real activation energy far lower, and a repulsive centre's field adds to it. Marcus's is (released − λ)²/4λ, for the mean relaxation energy λ, where the two are within twofold. A capture is inverted if it releases more than the final charge's relaxation energy. Light's energies are vertical ones, between the level and that band's edge. They're given where they lie in the gap and both charges keep the carrier on the defect, and don't show that it glows. A width is at half height, for a Gaussian. It takes one vibration along the line for all those in the cell, and so is narrower than they would give wherever soft and stiff ones both take part. A cross-section is for direct capture by many phonons alone, into one final structure, and is the coefficient over √(3kT/m), with the density-of-states mass. It leaves out capture through excited or hydrogen-like states, other vibrations, Auger capture and light, so a real one can be far larger. The carrier is taken to be in its band, though many oxides trap holes by themselves. A host's atom between the sites, with an empty site beside it, has sometimes just swung aside by about 1 Å, with its bonds whole. A small v is a vacancy.", "notes_with_values_in_HSE06_unless_they_name_another_method": ["Some of these results are doubtful; see the notes after them."], "band_gap_eV": {"HSE06": 6.46, "DD-r²SCAN": 7.68, "HISS": 7.42, "r²SCAN": 5.24}, "level_above_valence_band_eV": {"HSE06": 2.16, "DD-r²SCAN": 2.53, "HISS": 2.7, "r²SCAN": 1.02}, "distance_between_the_minima_u½Å": {"HSE06": 6.44, "DD-r²SCAN": 6.46, "HISS": 6.4, "r²SCAN": 6.7}, "longest_move_of_an_atom_Å": {"HSE06": 1.2, "DD-r²SCAN": 1.21, "HISS": 1.2, "r²SCAN": 1.25}, "part_of_each_relaxation_energy_from_ions_beyond_the_cell_eV": 0.29, "states": [{"charge": -2, "net_spin_μB": 0, "structure_in_HSE06": "One O lies between the sites, with 1 O at 1.43 Å and 2 Zr at 2.07 to 2.17 Å. A 4-fold site of Si is empty, 2.99 Å from the O. A 3-fold site of O is empty, 1.45 Å from the O. The two empty sites are 1.62 Å apart.", "relaxation_energy_eV": {"HSE06": 2.34, "DD-r²SCAN": 2.63, "HISS": 3.05, "r²SCAN": 1.14}, "phonon_energy_meV": {"HSE06": 44, "DD-r²SCAN": 45, "HISS": 50, "r²SCAN": 39}, "Huang_Rhys_factor": {"HSE06": 49.0, "DD-r²SCAN": 54.0, "HISS": 59.0, "r²SCAN": 25.0}}, {"charge": -3, "net_spin_μB": 1, "structure_in_HSE06": "A 4-fold site of Si is empty.", "relaxation_energy_eV": {"HSE06": 4.67, "DD-r²SCAN": 5.02, "HISS": 4.99, "r²SCAN": 4.63}, "phonon_energy_meV": {"HSE06": 35, "DD-r²SCAN": 37, "HISS": 37, "r²SCAN": 35}, "Huang_Rhys_factor": {"HSE06": 130.0, "DD-r²SCAN": 130.0, "HISS": 130.0, "r²SCAN": 130.0}}], "electron_capture": {"reaction": "v_Si(-2) + e⁻ → v_Si(-3)", "centre": "repulsive", "energy_released_eV": {"HSE06": 4.3, "DD-r²SCAN": 5.15, "HISS": 4.72, "r²SCAN": 4.22}, "barrier_rests_on_an_extended_curve_in": "HSE06 and r²SCAN", "barrier_on_the_curves_eV": {"HSE06": 0.06, "DD-r²SCAN": 0.01, "HISS": 0.03, "r²SCAN": 0.03}, "Marcus's_barrier_eV": {"HSE06": 0.05, "DD-r²SCAN": 0.12, "HISS": 0.03}, "emitted_light_eV": {"DD-r²SCAN": 0.13}, "doubts_on_the_cross_section": "In HSE06, HISS and r²SCAN the curves cross close to the minimum at which the coupling was taken, where a coupling that is linear in the move vanishes, so the cross-section may be off tenfold or more, mostly by being too small. The coupling was taken at a minimum beyond the stretch over which the curves follow one orbital, so it may be another orbital's. A point charge overstates the repulsion of so heavy or weakly screened a carrier.", "direct_multiphonon_cross_section_at_300_K_cm²": {"HSE06": 2.5e-23, "HISS": 3.8e-23, "r²SCAN": 4.3e-23}, "its_range_among_the_hybrids_in_decades": 0.2, "in_HSE06": {"coupling_eV_per_u½Å": 0.069, "coupling_taken_at": "v_Si(-2)", "Sommerfeld_factor_at_300_K": 4.7e-08, "coefficient_at_300_K_cm³_per_s": 1.4e-16, "cross_section_cm²": {"150 K": "under 1e-24", "450 K": 3.8e-22}, "its_activation_energy_near_300_K_eV": 0.19}}, "hole_capture": {"reaction": "v_Si(-3) + h⁺ → v_Si(-2)", "centre": "attractive", "energy_released_eV": {"HSE06": 2.16, "DD-r²SCAN": 2.53, "HISS": 2.7, "r²SCAN": 1.02}, "barrier_on_the_curves_eV": {"HSE06": 0.03, "DD-r²SCAN": 0.01, "r²SCAN": 0.01}, "Marcus's_barrier_eV": {"HSE06": 0.13, "DD-r²SCAN": 0.11, "HISS": 0.11}, "absorbed_light_that_frees_the_carrier_eV": {"DD-r²SCAN": 7.55}, "doubts_on_the_cross_section": "The coupling was taken at a minimum beyond the stretch over which the curves follow one orbital, so it may be another orbital's. A value over 1.1e-14 cm² passes what s-wave scattering allows at 300 K, so it only shows that the capture is very fast.", "direct_multiphonon_cross_section_at_300_K_cm²": {"HSE06": 1.9e-12, "DD-r²SCAN": 2.6e-12, "HISS": 2.3e-13, "r²SCAN": 4.7e-12}, "its_range_among_the_hybrids_in_decades": 1.1, "in_HSE06": {"coupling_eV_per_u½Å": 0.012, "coupling_taken_at": "v_Si(-2)", "Sommerfeld_factor_at_300_K": 59.0, "coefficient_at_300_K_cm³_per_s": 1.1e-05, "cross_section_cm²": {"150 K": 3.5e-12, "450 K": 1.3e-12}, "its_activation_energy_near_300_K_eV": -0.02}}, "agreement_between_methods": {"the_level_lies": {"in the gap's lower half": "HSE06, DD-r²SCAN, HISS and r²SCAN"}, "the_lower_barrier_on_the_curves_is": {"neither, within 0.05 eV or both too high": "HSE06, DD-r²SCAN and r²SCAN", "the electron's": "HISS"}, "the_electron's_capture_is": {"not inverted": "HSE06, HISS and r²SCAN", "inverted": "DD-r²SCAN"}, "the_hole's_capture_is": {"not inverted": "HSE06, DD-r²SCAN, HISS and r²SCAN"}, "range_of_λ_among_the_hybrids_as_percent_of_its_mean": 14}, "atoms_in_HSE06": {"orbital_that_takes_the_carrier": "By Löwdin's projections at x = 0.5 and one k-point, which can make like atoms differ, it has 49% on O1 (mostly p) and 36% on O2 (mostly p), and 1% on the half of the atoms that is furthest from the defect.", "bonds_and_near_distances_that_change_most_Å_from_-2_to_-3": ["O1–O2 1.427 → 2.230", "Zr1–O2 2.905 → 2.274", "O2–Zr2 2.399 → 2.280", "Zr1–O11 2.006 → 2.125", "Zr1–O9 2.146 → 2.264", "Zr1–O10 2.154 → 2.266", "O4–O5 3.092 → 3.069"], "columns": "atom | place at x = 0, in Å from the defect's middle | move to x = 1, in Å | moments at x = 0 and 1, in μB | Bader charges likewise", "nearest_atoms": ["O1 | -0.09 -0.78 -1.24 | 0.13 0.46 1.10 | 0.00 0.82 | -0.69 -0.74", "O2 | 0.41 -0.94 -2.57 | -0.36 -0.14 0.34 | 0.00 0.08 | -0.88 -1.50", "O3 | 1.35 0.95 2.31 | 0.01 0.01 0.01 | 0.00 0.01 | -1.21 -1.21", "O4 | -1.26 0.95 2.31 | -0.01 0.01 0.01 | 0.00 0.01 | -1.21 -1.21", "O5 | 0.05 2.29 -0.14 | -0.01 0.00 0.03 | 0.00 0.01 | -1.20 -1.19", "Zr1 | 0.04 -2.56 -0.19 | 0.01 0.19 -0.17 | 0.00 0.02 | 2.78 2.78", "Zr2 | 0.05 1.30 -1.81 | -0.01 -0.17 0.09 | 0.00 0.01 | 2.76 2.78", "O6 | -2.07 -2.44 -0.71 | 0.01 0.08 -0.06 | 0.00 0.00 | -1.53 -1.54", "Zr3 | 0.04 1.00 3.83 | 0.00 -0.01 -0.01 | 0.00 0.00 | 2.78 2.78", "Si1 | 0.09 -2.38 -3.38 | -0.04 0.10 0.06 | 0.00 0.01 | 3.29 3.30", "O7 | -2.07 1.06 -1.45 | -0.02 -0.06 0.00 | 0.00 0.00 | -1.53 -1.53", "O8 | 2.12 -2.37 -0.74 | 0.03 0.01 -0.03 | 0.00 0.00 | -1.53 -1.54", "O9 | -1.15 -2.32 1.58 | -0.02 -0.02 -0.03 | 0.00 0.00 | -1.52 -1.53", "O10 | 1.25 -2.33 1.58 | 0.01 -0.01 -0.03 | 0.00 0.00 | -1.52 -1.53", "O11 | 0.05 -4.55 0.08 | 0.00 0.10 -0.01 | 0.00 0.00 | -1.51 -1.53"]}, "curves_in_HSE06": {"columns": "x | Q in u½Å | the cell's energy in eV above its own minimum, of v_Si(-2) | of v_Si(-3). Brackets mark a point that the curve leaves out, as one charge's electrons are changing their state there or before it, and a dash one that wasn't obtained.", "points": ["-0.47 | -3.04 | 2.536 | –", "-0.34 | -2.21 | 1.387 | –", "-0.23 | -1.48 | 0.612 | (5.384)", "-0.13 | -0.81 | 0.177 | (4.868)", "0.00 | 0.00 | 0.000 | (4.372)", "0.10 | 0.64 | 0.093 | (3.831)", "0.20 | 1.29 | 0.332 | 3.114", "0.30 | 1.93 | 0.657 | 2.389", "0.40 | 2.58 | 1.012 | 1.756", "0.50 | 3.22 | 1.350 | 1.233", "0.60 | 3.87 | 1.629 | 0.811", "0.70 | 4.51 | 1.818 | 0.476", "0.80 | 5.16 | 1.933 | 0.224", "0.90 | 5.80 | 2.006 | 0.059", "1.00 | 6.44 | 2.047 | 0.000", "1.16 | 7.45 | (2.117) | 0.166", "1.29 | 8.33 | (2.316) | 0.544", "1.54 | 9.94 | – | 1.782", "1.64 | 10.58 | – | 2.603"]}, "host_crystal": {"primitive_cell_Å": ["3.3114 3.3114 2.9940", "-3.3114 -3.3114 2.9940", "3.3114 -3.3114 -2.9940"], "supercell_matrix": [[-3, -2, -2], [2, 0, -1], [0, -1, 2]], "nearest_image_Å": 13.8, "means_over_directions_in_r²SCAN": {"optical_permittivity": 3.89, "static_permittivity": 12.4, "mean_longitudinal_optical_phonon_meV": 97}, "masses_of_one_band_and_valley_in_HSE06": {"electron": {"density_of_states": 4.3, "harmonic_mean": 3.1}, "hole": {"density_of_states": 3.8, "harmonic_mean": 2.2}}}, "notes_on_the_results": {"notes_with_values_in_HSE06_unless_they_name_another_method": ["This v_Si(-2) lies 0.59 eV above the lowest that was found at that charge, and so is metastable. The level between the two charges' lowest states is at 2.74 eV from the valence band's edge.", "v_Si(-2) is never the lowest charge (a negative U), by at least 0.35 eV: -1 and -4 are equal at 2.93 eV from the valence band's edge.", "At the other charge's structure v_Si(-2) has a lower electronic state than the one whose values are given: by 1.25 eV in HSE06 (net spin 2 μB), 1.76 eV in DD-r²SCAN (net spin 2 μB), 1.86 eV in HISS (net spin 2 μB) and 0.82 eV in r²SCAN (net spin 2 μB).", "v_Si(-3) is never the lowest charge (a negative U), by at least 0.16 eV: -1 and -4 are equal at 2.93 eV from the valence band's edge.", "In HSE06 and r²SCAN the carrier changes its orbital on the defect between the minima. The curves keep to one orbital, so barriers beyond that change are less sure.", "In HSE06, DD-r²SCAN and HISS an atom moves by over 0.6 Å, so one straight vibration describes the change only roughly.", "In DD-r²SCAN and HISS the carrier moves to other atoms on the way to the conduction band, and the curves follow it. Its first orbital might give a lower barrier.", "In r²SCAN a curve has a hump between the minima, so the straight line is a poor path, and its barriers, phonon energies and cross-sections may be far off."]}, "run_times": ["HSE06 relaxation and search for lower electronic states in our DFT code, 4 runs (179 atoms): 26 to 45 s each on one H100.", "HSE06 in our DFT code: both charges' relaxations, the points of both curves, and the searches for lower electronic states (179 atoms): 397 s on one H100.", "HSE06 relaxation of the perfect supercell, and band edges in the primitive cell, in our DFT code (180 atoms): 14 s on one H100.", "HSE06 electron–phonon couplings with the band edges in our DFT code (179 atoms): 101 s on one H100.", "DD-r²SCAN in our DFT code: both charges' relaxations, the points of both curves, and the searches for lower electronic states (179 atoms): 449 s on one H100.", "DD-r²SCAN relaxation of the perfect supercell, and band edges in the primitive cell, in our DFT code (180 atoms): 16 s on one H100.", "HISS in our DFT code: both charges' relaxations, the points of both curves, and the searches for lower electronic states (179 atoms): 424 s on one H100.", "HISS relaxation of the perfect supercell, and band edges in the primitive cell, in our DFT code (180 atoms): 27 s on one H100.", "r²SCAN in our DFT code: both charges' relaxations, the points of both curves, and the searches for lower electronic states (179 atoms): 1,616 s on 32 vCPUs (AMD EPYC 9755).", "r²SCAN relaxation of the perfect supercell, and band edges in the primitive cell, in our DFT code (180 atoms): 18 s on 32 vCPUs (AMD EPYC)."]}